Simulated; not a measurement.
{"series": "Knocking atoms off bare W(110), then modified (added O: 18 in the cell, or 21.2 per nm²), along the normal", "what_changes": "the kicked atoms", "about": "These values are gathered from the members' own records, and the series may have further members that aren't given here. A pair of members is compared in the methods that have both. The methods disagree on it if two put it in opposite orders, each by more than any stated margin, and it's otherwise too close to tell if one is within that margin. Signs are counted likewise. A percentage is null where the mean size is within the margin. Agreement between methods doesn't show that they're right.", "quantities": [{"quantity": "the least kick that takes it off, in eV", "methods_and_checks": ["Molecular dynamics in r²SCAN in VASP, on few k-points, with each threshold found to within 3%. Where surfaces are compared, each has one site, chosen for its few bonds to the host, and beside a foreign atom if any is. It needn't be the easiest site. A group's atoms all get the same velocity, and the threshold for a recoil of just one of them could be quite different. A sample was searched again in other functionals. Three thresholds in r²SCAN were checked against electron-beam damage. A threshold's largest part is the energy to free an atom, which was checked by 24 elements' cohesive energies, without zero-point or spin–orbit terms. In r²SCAN those are a mean of 0.36 eV (6%) off, and the differences between elements 0.51 eV (25%), of which 94% have the right sign. The three thresholds meet the marks that were set beforehand, but those differences miss theirs, of 20%, so a comparison between elemental solids is rough."], "members": [{"member": "O from atom 72, with 2 bonds to W", "r²SCAN": 10.7}, {"member": "O from atom 77, with 1 bond to W", "r²SCAN": 8.94}, {"member": "WO from atom 55, with 15 bonds to O and W", "note": "The search was stopped unfinished, for want of computing time. A kick of 19.22 eV took the W off, as W₂O₅. The threshold may be much lower. Its own record lists doubts."}, {"member": "WO from atom 56, with 9 bonds to O and W", "note": "WO₃ leaves.", "r²SCAN": 11.7}]}, {"quantity": "the frozen removal energy, in eV", "methods_and_checks": ["In VASP, on few k-points. The energy to take the kicked atoms far away with every atom frozen, theirs and the slab's, as single points on the r²SCAN structure. The slab and the free atoms are each neutral, and each the lowest that a few starting spins led to. The other methods start from r²SCAN's electronic states, and only rVV10 has long-range dispersion. Nothing relaxes, so it's more than a desorption energy. It can't be measured."], "members": [{"member": "O from atom 72, with 2 bonds to W", "r²SCAN": 8.4, "r²SCAN+rVV10": 8.49, "PBEsol": 8.89, "RPBE": 7.84}, {"member": "O from atom 77, with 1 bond to W", "r²SCAN": 7.96, "r²SCAN+rVV10": 8.01, "PBEsol": 8.75, "RPBE": 7.81}, {"member": "WO from atom 55, with 15 bonds to O and W", "note": "Its own record lists doubts.", "r²SCAN": 13.51, "r²SCAN+rVV10": 14.08, "PBEsol": 14.27, "RPBE": 11.41}, {"member": "WO from atom 56, with 9 bonds to O and W", "r²SCAN": 13.65, "r²SCAN+rVV10": 13.98, "PBEsol": 13.73, "RPBE": 11.72}], "agreement": {"margin": 0.1, "all methods": {"on_each_member's_sign": {"agree": 4, "disagree": 0}, "on_each_pair's_order": {"agree": 4, "disagree": 1, "too_close_to_tell": 1}}, "r²SCAN+rVV10 against r²SCAN": {"on_each_member's_sign": {"agree": 4, "disagree": 0}, "on_each_pair's_order": {"agree": 5, "disagree": 0, "too_close_to_tell": 1}, "mean_difference": 0.26, "mean_absolute_difference_as_percent_of_the_mean_size": 2.4, "mean_absolute_difference_in_changes_between_members_as_percent_of_their_mean_size": 8.1}, "PBEsol against r²SCAN": {"on_each_member's_sign": {"agree": 4, "disagree": 0}, "on_each_pair's_order": {"agree": 5, "disagree": 1}, "mean_difference": 0.53, "mean_absolute_difference_as_percent_of_the_mean_size": 4.9, "mean_absolute_difference_in_changes_between_members_as_percent_of_their_mean_size": 10.8}, "RPBE against r²SCAN": {"on_each_member's_sign": {"agree": 4, "disagree": 0}, "on_each_pair's_order": {"agree": 5, "disagree": 0, "too_close_to_tell": 1}, "mean_difference": -1.19, "mean_absolute_difference_as_percent_of_the_mean_size": 10.9, "mean_absolute_difference_in_changes_between_members_as_percent_of_their_mean_size": 32.6}}}]}